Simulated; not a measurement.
{"formula": "ScZr6In", "space_group": "P-6m2", "property": "relaxed structure and formation energy", "method": {"name": "r²SCAN", "program": "dft", "known_error": "On alloys and other crystals with few anions or none in our tests, it missed measured formation enthalpies by 0.05 eV per atom and volumes by 1.5% on average. Its competing phases and elements may have used any of our builds. Put on one zero, their energies agreed within 0.13 meV per atom in nine of ten, but about one magnetic run in fifty ended in another state."}, "notes": ["A learned potential took the relaxation's first steps, and DFT finished it. No distortion of lower symmetry was looked for, except any that an order of spins or orbitals brings, so the crystal may be unstable against one.", "The hull is built from a list of measured and predicted phases of these elements, in the same method. Most of those were relaxed by a learned potential and then loosely by DFT, which in a few left the potential's cell as it was.", "In our tests the cohesive energies of 22 transition metals missed by 0.4 eV per atom on average, and a compound carries its elements' errors in proportion.", "The states at the Fermi level are averaged over about 0.1 eV.", "A label such as Zr1 counts that element's sites, in the structure's order.", "The formation energy is relative to hcp Sc (ferromagnetic in r²SCAN, unlike the real metal; the moments lower that metal by about 40 meV per Sc atom), ω-Zr (lower in r²SCAN than its usual form) and tetragonal In.", "Our list of phases has no other structure of this formula, so none was compared."], "structure": {"cell": {"a": 6.417, "c": 5.169}, "sites": [["Sc", "1a", 0, 0, 0], ["Zr", "3j", 0.4962, 0.5038, 0], ["Zr", "3k", 0.8347, 0.1653, 0.5], ["In", "1d", "1/3", "2/3", 0.5]], "relaxed_in": "r²SCAN", "before_relaxation": {"source": "a calculated one from the Alexandria database", "space_group": "P-6m2", "cell": {"a": 6.397, "c": 5.187}, "sites": [["Sc", "1a", 0, 0, 0], ["Zr", "3j", 0.4971, 0.5029, 0], ["Zr", "3k", 0.8341, 0.1659, 0.5], ["In", "1d", "1/3", "2/3", 0.5]]}}, "values": {"formation_energy_eV_per_atom": -0.118, "energy_above_hull_meV_per_atom": 49, "cohesive_energy_eV_per_atom": 5.19, "band_gap_eV": 0.0, "states_at_fermi_level_per_eV_per_atom": 0.49, "unenhanced_sommerfeld_coefficient_mJ_per_K2_per_mol_of_atoms": 1.14, "density_g_per_cm3": 6.37, "volume_Å3_per_atom": 23.04, "magnetic_order": "none", "dimensions_of_bonding": 3, "is_polar": false, "nearest_neighbours_Å": {"Zr–Zr": 3.13, "Zr–In": 3.16, "Sc–Zr": 3.17}, "neighbours": {"Sc": "12 Zr (6 at 3.17 and 6 at 3.21 Å) [anticuboctahedron]", "Zr1": "8 Zr (2 at 3.13, 4 at 3.20 and 2 at 3.28 Å), 2 In at 3.16 Å and 2 Sc at 3.21 Å [anticuboctahedron]", "Zr2": "2 Sc at 3.17 Å, 8 Zr (2 at 3.18, 4 at 3.20 and 2 at 3.23 Å) and 2 In at 3.21 Å [anticuboctahedron]", "In": "12 Zr (6 at 3.16 and 6 at 3.21 Å) [anticuboctahedron]"}, "lowest_mixture_of_other_formulas": [{"formula": "ScZr8", "space_group": "P6/mmm", "share_of_atoms": 0.533, "formation_energy_eV_per_atom": -0.02, "structure_is_by_analogy": true}, {"formula": "Zr3In", "space_group": "Pm-3m", "share_of_atoms": 0.368, "formation_energy_eV_per_atom": -0.298, "structure_is_from": "the Materials Project"}, {"formula": "Sc2In", "space_group": "P6_3/mmc", "share_of_atoms": 0.099, "formation_energy_eV_per_atom": -0.477, "structure_is_from": "the Materials Project"}], "energy_above_that_mixture_meV_per_atom": 49}, "notes_on_the_results": {"notes": ["No lower state came from starting with parallel spins."]}, "run_times": {"relaxation_and_ground_state": ["The learned potential PET-MAD, first guess at the structure, which DFT may not use (8 atoms): 10 s on 4 vCPUs (Intel Xeon).", "r²SCAN single point, 5 runs (8 atoms): from 9 s (252 k-points, light settings) to 24 s (640 k-points) on 4 vCPUs (Intel Xeon), summing to 85 s.", "r²SCAN relaxation (8 atoms, 252 k-points, 5 steps): 22 s on 4 vCPUs (Intel Xeon).", "r²SCAN single point with band energies (8 atoms, 288 k-points, bands at 116 k-points): 26 s on 4 vCPUs (Intel Xeon).", "Together these used 9.5 vCPU-minutes."]}}